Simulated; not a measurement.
{"formula": "InMoO4", "space_group": "P2_1/c", "property": "electric field gradients and quadrupole couplings", "method": {"name": "r²SCAN+U (U = 2.7 eV on Mo)", "program": "dft", "known_error": "In our tests on 74 crystals, none a known magnet or with a U, 83 quadrupole couplings lay typically 10% from the measured ones, but small ones can be far off, and in four salts with nearly degenerate d orbitals Fe's Mössbauer splittings were mostly 1.6 to 3 times too large."}, "notes": ["The gradients are for atoms at rest. Vzz is the tensor's principal value of largest size. A coupling is the size of eQVzz/h, for the isotope's tabulated quadrupole moment Q (Stone, IAEA, INDC(NDS)-0833, 2021). A site's number counts its element's sites in the structure's order.", "Spin–orbit coupling is left out, which can move the gradients at and beside In. In our tests it moved some heavy elements' by next to nothing, and Bi's in Bi₂Se₃ by over half.", "The gradients are those of the magnetic state, whose order, uneven filling of the orbitals or slight distortion can give a site a gradient or an asymmetry that the structure's symmetry forbids. Where it makes a site's atoms differ, the largest is given. An NQR line leaves out the hyperfine field of that order, which would split it.", "The remaining notes are on the crystal's structure and ground state.", "The gap in r²SCAN+U may be too narrow, but a U on Mo or W can also open a gap in a crystal that is really a metal.", "r²SCAN+U can choose the wrong magnetic order, or give one to a crystal that really has none.", "A U can give moments to a compound with one d electron that really has none, as it does the metal SrVO₃, and VO₂, whose ions really pair."], "caution": "The crystal's structure or ground state is in some doubt; see the notes after the results.", "structure": {"cell": {"a": 7.453, "b": 5.256, "c": 7.497, "beta": 101.06}, "sites": [["In", "4e", 0.1613, 0.2385, 0.3469], ["Mo", "4e", 0.3291, 0.748, 0.6679], ["O", "4e", 0.1026, 0.5738, 0.1884], ["O", "4e", 0.1954, 0.0547, 0.091], ["O", "4e", 0.3103, 0.6071, 0.9275], ["O", "4e", 0.4429, 0.1006, 0.7916]], "relaxed_in": "r²SCAN+U (U = 2.7 eV on Mo)", "starting_structure": "a calculated one from the Alexandria database"}, "values": {"sites": {"In": {"Vzz_1e21_V_per_m2": 6.62, "asymmetry": 0.72, "Vzz_axis": "at 82° to its shortest bond (to O)", "isotope": "115In", "quadrupole_coupling_size_MHz": 124, "highest_NQR_line_MHz": 19.7}, "Mo": {"Vzz_1e21_V_per_m2": 3.8, "asymmetry": 0.22, "isotope": "95Mo", "quadrupole_coupling_size_MHz": 2.02, "highest_NQR_line_MHz": 0.601}, "O1": {"Vzz_1e21_V_per_m2": -5.52, "asymmetry": 0.55, "isotope": "17O", "quadrupole_coupling_size_MHz": 3.41, "highest_NQR_line_MHz": 0.972}, "O2": {"Vzz_1e21_V_per_m2": 4.57, "asymmetry": 0.78, "isotope": "17O", "quadrupole_coupling_size_MHz": 2.83, "highest_NQR_line_MHz": 0.777}, "O3": {"Vzz_1e21_V_per_m2": -5.9, "asymmetry": 0.27, "isotope": "17O", "quadrupole_coupling_size_MHz": 3.65, "highest_NQR_line_MHz": 1.08}, "O4": {"Vzz_1e21_V_per_m2": -2.86, "asymmetry": 0.48, "isotope": "17O", "quadrupole_coupling_size_MHz": 1.77, "highest_NQR_line_MHz": 0.51}}}, "ground_state": {"method": "r²SCAN+U", "program": "dft", "energy_above_hull_meV_per_atom": 26, "magnetic_order": "ferromagnetic"}, "notes_on_the_results": {"notes": ["By Löwdin's projections, In's p orbital along the axis of Vzz holds 0.37 electrons, and the two across it 0.39 each on average. These counts move charge from anions to cations, so they compare only between sites with like neighbours, and to about 0.03 electron. In our tests an imbalance of under 0.2 electron followed the gradient poorly.", "The remaining notes are on the crystal's structure and ground state.", "Another structure of this formula, one from Alexandria in space group Cmmm, lies 18 meV per atom below the crystal.", "The electrons with a U may settle in several states, and this is the lowest that a search found in this cell."]}, "run_times": {"this_property": ["r²SCAN+U single point with electric field gradients (24 atoms, 128 k-points, spin-polarised): 36 s on 16 vCPUs (AMD EPYC).", "r²SCAN+U single point (24 atoms, 128 k-points, spin-polarised): 41 s on 16 vCPUs (AMD EPYC).", "Together these used 21 vCPU-minutes."]}}